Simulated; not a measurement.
{"material": "amorphous Zr₀.₈Sr₀.₂O₁.₁N₀.₄₇ on GaN", "family": "amorphous insulators on GaN and silicon carbide", "design": {"channel": "GaN", "host": "Zr", "guest": "Sr", "share": 0.2, "nitrogen": 0.3}, "what": "one periodic stack of amorphous Zr₀.₈Sr₀.₂O₁.₁N₀.₄₇ and GaN(0001), with two interfaces", "formula": "Ga120Sr8Zr34H18N142O52", "method": "Quenched from the melt with the learned potential PET-MAD, and partly relaxed in r²SCAN with the channel's inner planes held. The barriers use this stack's line-up, HSE06 edges for the channel, and dielectric-dependent PBE0 edges for the vibrating glass. The channel is two mirrored halves, whose backs are capped with hydrogen and face each other across a gap.", "check_against_measurements": {"summary": "Barriers for holes were compared with 18 photoemission values from three groups, mostly of simple oxides on GaN. A change of insulator within one group's values was 0.63 eV off, against 1.03 eV for predicting no change, but among the metal oxides alone it was hardly better than predicting no change. Barriers for electrons failed the same check (1.6 eV off, no better than no change), and oxynitrides, the interface's own dipole and the other properties are unchecked.", "properties": {"barrier for holes": {"bar": "missed, with an error in a change of 0.63 eV, where 0.5 was allowed and predicting no change gives 1.03", "least_change_taken_as_resolved": "0.65 eV"}}, "failed": {"barrier for electrons": "an error in a change of 1.63 eV, against a bar of 0.50 and 1.60 for predicting no change"}}, "known_limit": "Against 12 measured cases on GaN and SiC, ten of this method's conduction edges were within about 0.8 eV, as often high as low. MgO's was about 3 eV too low, and that of an oxide of Al and Ti 1.5 eV too high. So a change in the barrier for electrons between insulators was no better than predicting none.", "caveats": ["By our own rule, a cell is partly crystallised if its cations' strongest Bragg peak is over half a perfect crystal's. Glassy ones have 0.15 to 0.4 of it, and some lie between.", "The hybrid's gaps of these glasses can miss those of real films by about 2 eV either way. Silica's is 9.9 eV against a measured 8.9 (Afanas'ev and Stesmans, 2000), and MgO's barriers on GaN are 2.3 eV for holes and 0.1 for electrons, against a measured 1.2 and 2.8 (Supardan and colleagues, 2019)."], "against_photoemission": "This very pair wasn't compared. In the check's ZrO₂ on GaN, the insulator's conduction edge over the channel's valence edge is 0.32 eV below one group's measured value, and the barrier for holes is 0.75 eV above one group's measured value. Nitrogen moves the valence edge, and this design may miss by another amount.", "quench_ps": 13.8, "partly_crystallised": false, "strongest_bragg_peak_of_the_cations": 0.311, "barriers_ev": {"electrons": 1.282, "holes": -0.429}, "r2scan_gap_at_one_k_point_ev": 0.49, "largest_force_left_ev_angstrom": 0.164, "structure_from_learned_potential": {"lattice_angstrom": [[9.567, 5.524, 0.0], [-9.567, 5.524, 0.0], [0.0, 0.0, 47.747]], "sites_fractional": [["Ga", 0.0111, 0.5113, 0.5946], ["Ga", 0.1684, 0.8383, 0.5861], ["Ga", 0.0063, 0.0067, 0.5857], ["Ga", 0.1701, 0.3357, 0.5806], ["Ga", 0.3445, 0.6725, 0.5862], ["Ga", 0.3401, 0.1711, 0.5873], ["Ga", 0.5066, 0.4979, 0.5901], ["Ga", 0.6848, 0.8405, 0.5897], ["Ga", 0.5009, 0.9968, 0.5885], ["Ga", 0.6651, 0.3289, 0.5895], ["Ga", 0.834, 0.6661, 0.58], ["Ga", 0.8346, 0.1673, 0.5864], ["N", 0.1728, 0.6705, 0.5754], ["N", 0.3368, 0.0027, 0.5742], ["N", 0.1739, 0.1711, 0.5727], ["N", 0.3403, 0.5021, 0.5748], ["N", 0.5132, 0.8367, 0.5745], ["N", 0.5047, 0.3363, 0.5739], ["N", 0.667, 0.6662, 0.5736], ["N", 0.8407, 0.0049, 0.5731], ["N", 0.6675, 0.1658, 0.5741], ["N", 0.839, 0.4988, 0.5769], ["N", 0.0008, 0.8359, 0.5733], ["N", 0.0034, 0.3413, 0.5764], ["Ga", 0.1668, 0.6662, 0.5338], ["Ga", 0.3348, 0.0008, 0.5332], ["Ga", 0.168, 0.1661, 0.5318], ["Ga", 0.3364, 0.5019, 0.5326], ["Ga", 0.5027, 0.835, 0.5335], ["Ga", 0.5008, 0.3341, 0.5334], ["Ga", 0.6644, 0.6668, 0.5325], ["Ga", 0.8331, 0.9998, 0.5327], ["Ga", 0.6657, 0.166, 0.5334], ["Ga", 0.8338, 0.4969, 0.5336], ["Ga", 0.0014, 0.8349, 0.5318], ["Ga", 0.9986, 0.3346, 0.5333], ["N", 0.0, 0.5, 0.5198], ["N", 0.1667, 0.8333, 0.5198], ["N", 0.0, 0.0, 0.5198], ["N", 0.1667, 0.3333, 0.5198], ["N", 0.3333, 0.6667, 0.5198], ["N", 0.3333, 0.1667, 0.5198], ["N", 0.5, 0.5, 0.5198], ["N", 0.6667, 0.8333, 0.5198], ["N", 0.5, 0.0, 0.5198], ["N", 0.6667, 0.3333, 0.5198], ["N", 0.8333, 0.6667, 0.5198], ["N", 0.8333, 0.1667, 0.5198], ["Ga", 0.0, 0.5, 0.4788], ["Ga", 0.1667, 0.8333, 0.4788], ["Ga", 0.0, 0.0, 0.4788], ["Ga", 0.1667, 0.3333, 0.4788], ["Ga", 0.3333, 0.6667, 0.4788], ["Ga", 0.3333, 0.1667, 0.4788], ["Ga", 0.5, 0.5, 0.4788], ["Ga", 0.6667, 0.8333, 0.4788], ["Ga", 0.5, 0.0, 0.4788], ["Ga", 0.6667, 0.3333, 0.4788], ["Ga", 0.8333, 0.6667, 0.4788], ["Ga", 0.8333, 0.1667, 0.4788], ["N", 0.1667, 0.6667, 0.4654], ["N", 0.3333, 1.0, 0.4654], ["N", 0.1667, 0.1667, 0.4654], ["N", 0.3333, 0.5, 0.4654], ["N", 0.5, 0.8333, 0.4654], ["N", 0.5, 0.3333, 0.4654], ["N", 0.6667, 0.6667, 0.4654], ["N", 0.8333, 1.0, 0.4654], ["N", 0.6667, 0.1667, 0.4654], ["N", 0.8333, 0.5, 0.4654], ["N", 0.0, 0.8333, 0.4654], ["N", 1.0, 0.3333, 0.4654], ["Ga", 0.1667, 0.6667, 0.4244], ["Ga", 0.3333, 1.0, 0.4244], ["Ga", 0.1667, 0.1667, 0.4244], ["Ga", 0.3333, 0.5, 0.4244], ["Ga", 0.5, 0.8333, 0.4244], ["Ga", 0.5, 0.3333, 0.4244], ["Ga", 0.6667, 0.6667, 0.4244], ["Ga", 0.8333, 1.0, 0.4244], ["Ga", 0.6667, 0.1667, 0.4244], ["Ga", 0.8333, 0.5, 0.4244], ["Ga", 0.0, 0.8333, 0.4244], ["Ga", 1.0, 0.3333, 0.4244], ["N", 0.0, 0.5, 0.411], ["N", 0.1667, 0.8333, 0.411], ["N", 0.0, 0.0, 0.411], ["N", 0.1667, 0.3333, 0.411], ["N", 0.3333, 0.6667, 0.411], ["N", 0.3333, 0.1667, 0.411], ["N", 0.5, 0.5, 0.411], ["N", 0.6667, 0.8333, 0.411], ["N", 0.5, 0.0, 0.411], ["N", 0.6667, 0.3333, 0.411], ["N", 0.8333, 0.6667, 0.411], ["N", 0.8333, 0.1667, 0.411], ["Ga", 0.0, 0.5, 0.3701], ["Ga", 0.1667, 0.8333, 0.3701], ["Ga", 0.0, 0.0, 0.3701], ["Ga", 0.1667, 0.3333, 0.3701], ["Ga", 0.3333, 0.6667, 0.3701], ["Ga", 0.3333, 0.1667, 0.3701], ["Ga", 0.5, 0.5, 0.3701], ["Ga", 0.6667, 0.8333, 0.3701], ["Ga", 0.5, 0.0, 0.3701], ["Ga", 0.6667, 0.3333, 0.3701], ["Ga", 0.8333, 0.6667, 0.3701], ["Ga", 0.8333, 0.1667, 0.3701], ["N", 0.1667, 0.6667, 0.3566], ["N", 0.3333, 1.0, 0.3566], ["N", 0.1667, 0.1667, 0.3566], ["N", 0.3333, 0.5, 0.3566], ["N", 0.5, 0.8333, 0.3566], ["N", 0.5, 0.3333, 0.3566], ["N", 0.6667, 0.6667, 0.3566], ["N", 0.8333, 1.0, 0.3566], ["N", 0.6667, 0.1667, 0.3566], ["N", 0.8333, 0.5, 0.3566], ["N", 0.0, 0.8333, 0.3566], ["N", 1.0, 0.3333, 0.3566], ["H", 0.3333, 1.0, 0.3353], ["H", 0.1667, 0.1667, 0.3353], ["H", 0.3333, 0.5, 0.3353], ["H", 0.5, 0.8333, 0.3353], ["H", 0.6667, 0.6667, 0.3353], ["H", 0.6667, 0.1667, 0.3353], ["H", 0.8333, 0.5, 0.3353], ["H", 0.0, 0.8333, 0.3353], ["H", 1.0, 0.3333, 0.3353], ["Ga", 0.9964, 0.4945, 0.9993], ["Ga", 0.1682, 0.8313, 0.0002], ["Ga", 0.0003, 0.0005, 0.0075], ["Ga", 0.1662, 0.3363, 0.999], ["Ga", 0.3354, 0.6688, 0.0097], ["Ga", 0.3333, 0.1685, 0.9994], ["Ga", 0.5086, 0.51, 0.9989], ["Ga", 0.6664, 0.8335, 0.0012], ["Ga", 0.4946, 0.0037, 0.9995], ["Ga", 0.6678, 0.3371, 0.0079], ["Ga", 0.8384, 0.6743, 0.9967], ["Ga", 0.8308, 0.1682, 0.9967], ["N", 0.164, 0.6624, 0.0143], ["N", 0.3302, 0.002, 0.0134], ["N", 0.1681, 0.1702, 0.013], ["N", 0.3379, 0.5012, 0.0135], ["N", 0.5015, 0.84, 0.0139], ["N", 0.4994, 0.3382, 0.0129], ["N", 0.6718, 0.67, 0.0135], ["N", 0.8328, 0.003, 0.0127], ["N", 0.6653, 0.1672, 0.0133], ["N", 0.835, 0.5065, 0.013], ["N", 0.0029, 0.8342, 0.0138], ["N", 0.9973, 0.328, 0.0129], ["Ga", 0.164, 0.6659, 0.0557], ["Ga", 0.3329, 0.0002, 0.0544], ["Ga", 0.1684, 0.1686, 0.0551], ["Ga", 0.334, 0.4977, 0.0554], ["Ga", 0.5023, 0.8364, 0.0558], ["Ga", 0.4984, 0.334, 0.0552], ["Ga", 0.6678, 0.6665, 0.0543], ["Ga", 0.8322, 0.0012, 0.055], ["Ga", 0.667, 0.1652, 0.0551], ["Ga", 0.8356, 0.5031, 0.0549], ["Ga", 0.9999, 0.8314, 0.0552], ["Ga", 0.9993, 0.3321, 0.0539], ["N", 0.0, 0.5, 0.0678], ["N", 0.1667, 0.8333, 0.0678], ["N", 0.0, 0.0, 0.0678], ["N", 0.1667, 0.3333, 0.0678], ["N", 0.3333, 0.6667, 0.0678], ["N", 0.3333, 0.1667, 0.0678], ["N", 0.5, 0.5, 0.0678], ["N", 0.6667, 0.8333, 0.0678], ["N", 0.5, 0.0, 0.0678], ["N", 0.6667, 0.3333, 0.0678], ["N", 0.8333, 0.6667, 0.0678], ["N", 0.8333, 0.1667, 0.0678], ["Ga", 0.0, 0.5, 0.1088], ["Ga", 0.1667, 0.8333, 0.1088], ["Ga", 0.0, 0.0, 0.1088], ["Ga", 0.1667, 0.3333, 0.1088], ["Ga", 0.3333, 0.6667, 0.1088], ["Ga", 0.3333, 0.1667, 0.1088], ["Ga", 0.5, 0.5, 0.1088], ["Ga", 0.6667, 0.8333, 0.1088], ["Ga", 0.5, 0.0, 0.1088], ["Ga", 0.6667, 0.3333, 0.1088], ["Ga", 0.8333, 0.6667, 0.1088], ["Ga", 0.8333, 0.1667, 0.1088], ["N", 0.1667, 0.6667, 0.1222], ["N", 0.3333, 1.0, 0.1222], ["N", 0.1667, 0.1667, 0.1222], ["N", 0.3333, 0.5, 0.1222], ["N", 0.5, 0.8333, 0.1222], ["N", 0.5, 0.3333, 0.1222], ["N", 0.6667, 0.6667, 0.1222], ["N", 0.8333, 1.0, 0.1222], ["N", 0.6667, 0.1667, 0.1222], ["N", 0.8333, 0.5, 0.1222], ["N", 0.0, 0.8333, 0.1222], ["N", 1.0, 0.3333, 0.1222], ["Ga", 0.1667, 0.6667, 0.1632], ["Ga", 0.3333, 1.0, 0.1632], ["Ga", 0.1667, 0.1667, 0.1632], ["Ga", 0.3333, 0.5, 0.1632], ["Ga", 0.5, 0.8333, 0.1632], ["Ga", 0.5, 0.3333, 0.1632], ["Ga", 0.6667, 0.6667, 0.1632], ["Ga", 0.8333, 1.0, 0.1632], ["Ga", 0.6667, 0.1667, 0.1632], ["Ga", 0.8333, 0.5, 0.1632], ["Ga", 0.0, 0.8333, 0.1632], ["Ga", 1.0, 0.3333, 0.1632], ["N", 0.0, 0.5, 0.1766], ["N", 0.1667, 0.8333, 0.1766], ["N", 0.0, 0.0, 0.1766], ["N", 0.1667, 0.3333, 0.1766], ["N", 0.3333, 0.6667, 0.1766], ["N", 0.3333, 0.1667, 0.1766], ["N", 0.5, 0.5, 0.1766], ["N", 0.6667, 0.8333, 0.1766], ["N", 0.5, 0.0, 0.1766], ["N", 0.6667, 0.3333, 0.1766], ["N", 0.8333, 0.6667, 0.1766], ["N", 0.8333, 0.1667, 0.1766], ["Ga", 0.0, 0.5, 0.2176], ["Ga", 0.1667, 0.8333, 0.2176], ["Ga", 0.0, 0.0, 0.2176], ["Ga", 0.1667, 0.3333, 0.2176], ["Ga", 0.3333, 0.6667, 0.2176], ["Ga", 0.3333, 0.1667, 0.2176], ["Ga", 0.5, 0.5, 0.2176], ["Ga", 0.6667, 0.8333, 0.2176], ["Ga", 0.5, 0.0, 0.2176], ["Ga", 0.6667, 0.3333, 0.2176], ["Ga", 0.8333, 0.6667, 0.2176], ["Ga", 0.8333, 0.1667, 0.2176], ["N", 0.1667, 0.6667, 0.231], ["N", 0.3333, 1.0, 0.231], ["N", 0.1667, 0.1667, 0.231], ["N", 0.3333, 0.5, 0.231], ["N", 0.5, 0.8333, 0.231], ["N", 0.5, 0.3333, 0.231], ["N", 0.6667, 0.6667, 0.231], ["N", 0.8333, 1.0, 0.231], ["N", 0.6667, 0.1667, 0.231], ["N", 0.8333, 0.5, 0.231], ["N", 0.0, 0.8333, 0.231], ["N", 1.0, 0.3333, 0.231], ["H", 0.3333, 1.0, 0.2523], ["H", 0.1667, 0.1667, 0.2523], ["H", 0.3333, 0.5, 0.2523], ["H", 0.5, 0.8333, 0.2523], ["H", 0.6667, 0.6667, 0.2523], ["H", 0.6667, 0.1667, 0.2523], ["H", 0.8333, 0.5, 0.2523], ["H", 0.0, 0.8333, 0.2523], ["H", 1.0, 0.3333, 0.2523], ["O", 0.0929, 0.8193, 0.8337], ["Zr", 0.1806, 0.0144, 0.6506], ["Zr", 0.7599, 0.3495, 0.8277], ["Zr", 0.1074, 0.707, 0.8014], ["Zr", 0.8933, 0.0372, 0.6514], ["O", 0.2266, 0.607, 0.6783], ["O", 0.8099, 0.9023, 0.7953], ["O", 0.0363, 0.6291, 0.9119], ["O", 0.6112, 0.948, 0.7601], ["O", 0.9207, 0.0227, 0.8461], ["O", 0.0383, 0.0405, 0.6234], ["Zr", 0.9734, 0.9126, 0.7172], ["O", 0.7813, 0.1423, 0.9594], ["N", 0.598, 0.1121, 0.9101], ["Zr", 0.7462, 0.3452, 0.7023], ["Sr", 0.9412, 0.6524, 0.8675], ["Zr", 0.7946, 0.8668, 0.8727], ["N", 0.6282, 0.2899, 0.6278], ["O", 0.4556, 0.9089, 0.7132], ["Zr", 0.8718, 0.6197, 0.7524], ["O", 0.4255, 0.9734, 0.8536], ["O", 0.648, 0.8273, 0.963], ["O", 0.4743, 0.3939, 0.7264], ["O", 0.6063, 0.8659, 0.863], ["N", 0.6069, 0.279, 0.8597], ["Zr", 0.5046, 0.3266, 0.6514], ["N", 0.7313, 0.8348, 0.6286], ["O", 0.9834, 0.4706, 0.9624], ["N", 0.6805, 0.5989, 0.764], ["O", 0.6121, 0.9998, 0.8134], ["N", 0.5979, 0.2467, 0.7967], ["Zr", 0.5154, 0.0427, 0.7777], ["N", 0.9657, 0.4549, 0.7096], ["Zr", 0.5378, 0.3454, 0.764], ["O", 0.7426, 0.9145, 0.9132], ["N", 0.4142, 0.1186, 0.7499], ["O", 0.7439, 0.4011, 0.7459], ["O", 0.6089, 0.6298, 0.8952], ["Zr", 0.4456, 0.6754, 0.8871], ["O", 0.767, 0.1866, 0.727], ["Zr", 0.7157, 0.7323, 0.935], ["O", 0.32, 0.4914, 0.9089], ["Zr", 0.2348, 0.7305, 0.6463], ["Sr", 0.0836, 0.4107, 0.8503], ["Zr", 0.128, 0.2405, 0.7778], ["N", 0.8529, 0.6906, 0.7151], ["N", 0.3252, 0.867, 0.7944], ["O", 0.2039, 0.3625, 0.9616], ["Zr", 0.3666, 0.0264, 0.7058], ["N", 0.011, 0.7959, 0.7796], ["N", 0.8573, 0.7132, 0.958], ["Zr", 0.5524, 0.4229, 0.8793], ["Zr", 0.4039, 0.0987, 0.9289], ["O", 0.3285, 0.1761, 0.6261], ["O", 0.5005, 0.7042, 0.8012], ["Zr", 0.5441, 0.6879, 0.6442], ["N", 0.9967, 0.9534, 0.6761], ["N", 0.5206, 0.5017, 0.6302], ["O", 0.4254, 0.4043, 0.8478], ["O", 0.8187, 0.3144, 0.666], ["Zr", 0.363, 0.3799, 0.9381], ["Zr", 0.6175, 0.0898, 0.8685], ["Sr", 0.2083, 0.6043, 0.9413], ["Zr", 0.6178, 0.5915, 0.7173], ["N", 0.1063, 0.0989, 0.7435], ["N", 0.3342, 0.6327, 0.8494], ["O", 0.5277, 0.5317, 0.959], ["O", 0.1491, 0.8467, 0.6248], ["O", 0.8199, 0.1423, 0.6248], ["N", 0.145, 0.0817, 0.8015], ["Zr", 0.9748, 0.8955, 0.8153], ["Zr", 0.6673, 0.984, 0.717], ["O", 0.8119, 0.7456, 0.8451], ["O", 0.0466, 0.2489, 0.6686], ["N", 0.0488, 0.553, 0.6338], ["N", 0.9333, 0.2204, 0.7841], ["O", 0.0238, 0.5569, 0.768], ["O", 0.1641, 0.8982, 0.7256], ["Zr", 0.1975, 0.0014, 0.764], ["O", 0.2197, 0.9637, 0.9157], ["O", 0.321, 0.1623, 0.6801], ["O", 0.4774, 0.0065, 0.9611], ["O", 0.5621, 0.162, 0.6845], ["Sr", 0.8136, 0.3598, 0.9293], ["N", 0.8124, 0.2162, 0.8459], ["Zr", 0.0281, 0.4216, 0.6694], ["O", 0.1655, 0.7974, 0.9631], ["Sr", 0.2252, 0.2848, 0.7069], ["O", 0.9681, 0.5264, 0.8267], ["O", 0.4867, 0.9742, 0.6273], ["O", 0.7228, 0.0154, 0.6754], ["Sr", 0.3625, 0.1446, 0.8322], ["O", 0.7813, 0.8939, 0.7302], ["Zr", 0.6455, 0.7735, 0.7687], ["Zr", 0.9499, 0.3613, 0.7487], ["O", 0.2542, 0.894, 0.6728], ["O", 0.8918, 0.7996, 0.9035], ["Zr", 0.3916, 0.503, 0.8159], ["O", 0.1441, 0.3855, 0.7453], ["N", 0.448, 0.2926, 0.9106], ["O", 0.3498, 0.1958, 0.9611], ["O", 0.3906, 0.3648, 0.7868], ["Sr", 0.274, 0.6628, 0.7277], ["Zr", 0.6508, 0.1309, 0.6476], ["Zr", 0.6254, 0.9797, 0.9367], ["O", 0.658, 0.4548, 0.6829], ["Sr", 0.8449, 0.6713, 0.66], ["O", 0.3693, 0.6841, 0.6256], ["Zr", 0.4356, 0.8248, 0.8284], ["Zr", 0.8211, 0.0806, 0.8143], ["N", 0.7327, 0.4117, 0.871], ["Zr", 0.0421, 0.7886, 0.9311], ["O", 0.193, 0.4011, 0.81], ["O", 0.44, 0.7887, 0.9178], ["O", 0.5974, 0.6832, 0.6825], ["O", 0.5056, 0.6755, 0.7366]]}, "structure_after_r2scan": {"lattice_angstrom": [[9.567, 5.524, 0.0], [-9.567, 5.524, 0.0], [0.0, 0.0, 47.747]], "sites_fractional": [["Ga", 0.0063, 0.5073, 0.5947], ["Ga", 0.1659, 0.8347, 0.5863], ["Ga", 0.002, 0.0029, 0.5865], ["Ga", 0.1672, 0.3328, 0.5814], ["Ga", 0.3411, 0.6699, 0.5868], ["Ga", 0.336, 0.1664, 0.5878], ["Ga", 0.5024, 0.493, 0.5905], ["Ga", 0.6796, 0.8359, 0.5897], ["Ga", 0.4982, 0.9942, 0.5883], ["Ga", 0.6604, 0.324, 0.5902], ["Ga", 0.831, 0.6655, 0.5811], ["Ga", 0.8307, 0.1623, 0.5872], ["N", 0.1698, 0.6671, 0.5752], ["N", 0.3339, 0.9996, 0.5739], ["N", 0.1701, 0.1679, 0.573], ["N", 0.3368, 0.4994, 0.5748], ["N", 0.509, 0.8332, 0.5742], ["N", 0.5004, 0.3317, 0.5739], ["N", 0.6628, 0.6615, 0.5735], ["N", 0.8375, 0.0012, 0.573], ["N", 0.6655, 0.163, 0.5739], ["N", 0.835, 0.4969, 0.5769], ["N", 0.9985, 0.8338, 0.5732], ["N", 0.9998, 0.337, 0.5763], ["Ga", 0.1667, 0.666, 0.5341], ["Ga", 0.3345, 0.0006, 0.5334], ["Ga", 0.1677, 0.1658, 0.5323], ["Ga", 0.3359, 0.5016, 0.5331], ["Ga", 0.5022, 0.8344, 0.5337], ["Ga", 0.5004, 0.3336, 0.5338], ["Ga", 0.6642, 0.6662, 0.5329], ["Ga", 0.8329, 0.9996, 0.5331], ["Ga", 0.6656, 0.1658, 0.5337], ["Ga", 0.8334, 0.497, 0.5342], ["Ga", 0.0008, 0.8345, 0.5322], ["Ga", 0.998, 0.3341, 0.5338], ["N", 0.0, 0.5, 0.5198], ["N", 0.1667, 0.8333, 0.5198], ["N", 0.0, 0.0, 0.5198], ["N", 0.1667, 0.3333, 0.5198], ["N", 0.3333, 0.6667, 0.5198], ["N", 0.3333, 0.1667, 0.5198], ["N", 0.5, 0.5, 0.5198], ["N", 0.6667, 0.8333, 0.5198], ["N", 0.5, 0.0, 0.5198], ["N", 0.6667, 0.3333, 0.5198], ["N", 0.8333, 0.6667, 0.5198], ["N", 0.8333, 0.1667, 0.5198], ["Ga", 0.0, 0.5, 0.4788], ["Ga", 0.1667, 0.8333, 0.4788], ["Ga", 0.0, 0.0, 0.4788], ["Ga", 0.1667, 0.3333, 0.4788], ["Ga", 0.3333, 0.6667, 0.4788], ["Ga", 0.3333, 0.1667, 0.4788], ["Ga", 0.5, 0.5, 0.4788], ["Ga", 0.6667, 0.8333, 0.4788], ["Ga", 0.5, 0.0, 0.4788], ["Ga", 0.6667, 0.3333, 0.4788], ["Ga", 0.8333, 0.6667, 0.4788], ["Ga", 0.8333, 0.1667, 0.4788], ["N", 0.1667, 0.6667, 0.4654], ["N", 0.3333, 1.0, 0.4654], ["N", 0.1667, 0.1667, 0.4654], ["N", 0.3333, 0.5, 0.4654], ["N", 0.5, 0.8333, 0.4654], ["N", 0.5, 0.3333, 0.4654], ["N", 0.6667, 0.6667, 0.4654], ["N", 0.8333, 1.0, 0.4654], ["N", 0.6667, 0.1667, 0.4654], ["N", 0.8333, 0.5, 0.4654], ["N", 0.0, 0.8333, 0.4654], ["N", 1.0, 0.3333, 0.4654], ["Ga", 0.1667, 0.6667, 0.4244], ["Ga", 0.3333, 1.0, 0.4244], ["Ga", 0.1667, 0.1667, 0.4244], ["Ga", 0.3333, 0.5, 0.4244], ["Ga", 0.5, 0.8333, 0.4244], ["Ga", 0.5, 0.3333, 0.4244], ["Ga", 0.6667, 0.6667, 0.4244], ["Ga", 0.8333, 1.0, 0.4244], ["Ga", 0.6667, 0.1667, 0.4244], ["Ga", 0.8333, 0.5, 0.4244], ["Ga", 0.0, 0.8333, 0.4244], ["Ga", 1.0, 0.3333, 0.4244], ["N", 0.0, 0.5, 0.411], ["N", 0.1667, 0.8333, 0.411], ["N", 0.0, 0.0, 0.411], ["N", 0.1667, 0.3333, 0.411], ["N", 0.3333, 0.6667, 0.411], ["N", 0.3333, 0.1667, 0.411], ["N", 0.5, 0.5, 0.411], ["N", 0.6667, 0.8333, 0.411], ["N", 0.5, 0.0, 0.411], ["N", 0.6667, 0.3333, 0.411], ["N", 0.8333, 0.6667, 0.411], ["N", 0.8333, 0.1667, 0.411], ["Ga", 0.0, 0.5, 0.3701], ["Ga", 0.1667, 0.8333, 0.3701], ["Ga", 0.0, 0.0, 0.3701], ["Ga", 0.1667, 0.3333, 0.3701], ["Ga", 0.3333, 0.6667, 0.3701], ["Ga", 0.3333, 0.1667, 0.3701], ["Ga", 0.5, 0.5, 0.3701], ["Ga", 0.6667, 0.8333, 0.3701], ["Ga", 0.5, 0.0, 0.3701], ["Ga", 0.6667, 0.3333, 0.3701], ["Ga", 0.8333, 0.6667, 0.3701], ["Ga", 0.8333, 0.1667, 0.3701], ["N", 0.1667, 0.6667, 0.3566], ["N", 0.3333, 1.0, 0.3566], ["N", 0.1667, 0.1667, 0.3566], ["N", 0.3333, 0.5, 0.3566], ["N", 0.5, 0.8333, 0.3566], ["N", 0.5, 0.3333, 0.3566], ["N", 0.6667, 0.6667, 0.3566], ["N", 0.8333, 1.0, 0.3566], ["N", 0.6667, 0.1667, 0.3566], ["N", 0.8333, 0.5, 0.3566], ["N", 0.0, 0.8333, 0.3566], ["N", 1.0, 0.3333, 0.3566], ["H", 0.3333, 1.0, 0.3353], ["H", 0.1667, 0.1667, 0.3353], ["H", 0.3333, 0.5, 0.3353], ["H", 0.5, 0.8333, 0.3353], ["H", 0.6667, 0.6667, 0.3353], ["H", 0.6667, 0.1667, 0.3353], ["H", 0.8333, 0.5, 0.3353], ["H", 0.0, 0.8333, 0.3353], ["H", 1.0, 0.3333, 0.3353], ["Ga", 0.9894, 0.4922, 0.9992], ["Ga", 0.1672, 0.8304, 0.9996], ["Ga", 0.9986, 0.9992, 0.0065], ["Ga", 0.1626, 0.3354, 0.9992], ["Ga", 0.3345, 0.6686, 0.0092], ["Ga", 0.3331, 0.1701, 0.9999], ["Ga", 0.5066, 0.5051, 0.999], ["Ga", 0.6642, 0.8311, 0.0013], ["Ga", 0.4967, 0.0065, 0.9999], ["Ga", 0.6641, 0.3368, 0.992], ["Ga", 0.8371, 0.6704, 0.9969], ["Ga", 0.8244, 0.1656, 0.9971], ["N", 0.1635, 0.6619, 0.014], ["N", 0.3285, 0.001, 0.0133], ["N", 0.1648, 0.1691, 0.0131], ["N", 0.3361, 0.501, 0.0134], ["N", 0.5, 0.8385, 0.014], ["N", 0.4964, 0.3365, 0.0128], ["N", 0.6693, 0.6682, 0.0134], ["N", 0.8311, 0.0004, 0.0127], ["N", 0.6638, 0.1663, 0.0131], ["N", 0.8331, 0.5063, 0.0128], ["N", 0.0028, 0.8345, 0.0136], ["N", 0.9943, 0.3262, 0.0131], ["Ga", 0.1631, 0.6651, 0.0551], ["Ga", 0.333, 0.0005, 0.0541], ["Ga", 0.1686, 0.1685, 0.0547], ["Ga", 0.3345, 0.4977, 0.0549], ["Ga", 0.5021, 0.8369, 0.0554], ["Ga", 0.5019, 0.3341, 0.0532], ["Ga", 0.6676, 0.6657, 0.054], ["Ga", 0.8319, 0.0017, 0.0545], ["Ga", 0.667, 0.1688, 0.0532], ["Ga", 0.8313, 0.4997, 0.0529], ["Ga", 0.9993, 0.8307, 0.0546], ["Ga", 0.9983, 0.3319, 0.0536], ["N", 0.0, 0.5, 0.0678], ["N", 0.1667, 0.8333, 0.0678], ["N", 0.0, 0.0, 0.0678], ["N", 0.1667, 0.3333, 0.0678], ["N", 0.3333, 0.6667, 0.0678], ["N", 0.3333, 0.1667, 0.0678], ["N", 0.5, 0.5, 0.0678], ["N", 0.6667, 0.8333, 0.0678], ["N", 0.5, 0.0, 0.0678], ["N", 0.6667, 0.3333, 0.0678], ["N", 0.8333, 0.6667, 0.0678], ["N", 0.8333, 0.1667, 0.0678], ["Ga", 0.0, 0.5, 0.1088], ["Ga", 0.1667, 0.8333, 0.1088], ["Ga", 0.0, 0.0, 0.1088], ["Ga", 0.1667, 0.3333, 0.1088], ["Ga", 0.3333, 0.6667, 0.1088], ["Ga", 0.3333, 0.1667, 0.1088], ["Ga", 0.5, 0.5, 0.1088], ["Ga", 0.6667, 0.8333, 0.1088], ["Ga", 0.5, 0.0, 0.1088], ["Ga", 0.6667, 0.3333, 0.1088], ["Ga", 0.8333, 0.6667, 0.1088], ["Ga", 0.8333, 0.1667, 0.1088], ["N", 0.1667, 0.6667, 0.1222], ["N", 0.3333, 1.0, 0.1222], ["N", 0.1667, 0.1667, 0.1222], ["N", 0.3333, 0.5, 0.1222], ["N", 0.5, 0.8333, 0.1222], ["N", 0.5, 0.3333, 0.1222], ["N", 0.6667, 0.6667, 0.1222], ["N", 0.8333, 1.0, 0.1222], ["N", 0.6667, 0.1667, 0.1222], ["N", 0.8333, 0.5, 0.1222], ["N", 0.0, 0.8333, 0.1222], ["N", 1.0, 0.3333, 0.1222], ["Ga", 0.1667, 0.6667, 0.1632], ["Ga", 0.3333, 1.0, 0.1632], ["Ga", 0.1667, 0.1667, 0.1632], ["Ga", 0.3333, 0.5, 0.1632], ["Ga", 0.5, 0.8333, 0.1632], ["Ga", 0.5, 0.3333, 0.1632], ["Ga", 0.6667, 0.6667, 0.1632], ["Ga", 0.8333, 1.0, 0.1632], ["Ga", 0.6667, 0.1667, 0.1632], ["Ga", 0.8333, 0.5, 0.1632], ["Ga", 0.0, 0.8333, 0.1632], ["Ga", 1.0, 0.3333, 0.1632], ["N", 0.0, 0.5, 0.1766], ["N", 0.1667, 0.8333, 0.1766], ["N", 0.0, 0.0, 0.1766], ["N", 0.1667, 0.3333, 0.1766], ["N", 0.3333, 0.6667, 0.1766], ["N", 0.3333, 0.1667, 0.1766], ["N", 0.5, 0.5, 0.1766], ["N", 0.6667, 0.8333, 0.1766], ["N", 0.5, 0.0, 0.1766], ["N", 0.6667, 0.3333, 0.1766], ["N", 0.8333, 0.6667, 0.1766], ["N", 0.8333, 0.1667, 0.1766], ["Ga", 0.0, 0.5, 0.2176], ["Ga", 0.1667, 0.8333, 0.2176], ["Ga", 0.0, 0.0, 0.2176], ["Ga", 0.1667, 0.3333, 0.2176], ["Ga", 0.3333, 0.6667, 0.2176], ["Ga", 0.3333, 0.1667, 0.2176], ["Ga", 0.5, 0.5, 0.2176], ["Ga", 0.6667, 0.8333, 0.2176], ["Ga", 0.5, 0.0, 0.2176], ["Ga", 0.6667, 0.3333, 0.2176], ["Ga", 0.8333, 0.6667, 0.2176], ["Ga", 0.8333, 0.1667, 0.2176], ["N", 0.1667, 0.6667, 0.231], ["N", 0.3333, 1.0, 0.231], ["N", 0.1667, 0.1667, 0.231], ["N", 0.3333, 0.5, 0.231], ["N", 0.5, 0.8333, 0.231], ["N", 0.5, 0.3333, 0.231], ["N", 0.6667, 0.6667, 0.231], ["N", 0.8333, 1.0, 0.231], ["N", 0.6667, 0.1667, 0.231], ["N", 0.8333, 0.5, 0.231], ["N", 0.0, 0.8333, 0.231], ["N", 1.0, 0.3333, 0.231], ["H", 0.3333, 1.0, 0.2523], ["H", 0.1667, 0.1667, 0.2523], ["H", 0.3333, 0.5, 0.2523], ["H", 0.5, 0.8333, 0.2523], ["H", 0.6667, 0.6667, 0.2523], ["H", 0.6667, 0.1667, 0.2523], ["H", 0.8333, 0.5, 0.2523], ["H", 0.0, 0.8333, 0.2523], ["H", 1.0, 0.3333, 0.2523], ["O", 0.0739, 0.799, 0.834], ["Zr", 0.1693, 0.0007, 0.6511], ["Zr", 0.7406, 0.329, 0.8282], ["Zr", 0.0895, 0.6852, 0.8023], ["Zr", 0.8833, 0.0254, 0.653], ["O", 0.2143, 0.5907, 0.6786], ["O", 0.7886, 0.8776, 0.7948], ["O", 0.0289, 0.6231, 0.9116], ["O", 0.5852, 0.9219, 0.7591], ["O", 0.9028, 0.9987, 0.8457], ["O", 0.0282, 0.0309, 0.624], ["Zr", 0.9584, 0.8936, 0.7183], ["O", 0.7766, 0.1272, 0.9595], ["N", 0.5857, 0.0984, 0.9107], ["Zr", 0.732, 0.3256, 0.7034], ["Sr", 0.9224, 0.6307, 0.868], ["Zr", 0.7761, 0.8428, 0.8729], ["N", 0.6179, 0.2797, 0.6277], ["O", 0.439, 0.8899, 0.7111], ["Zr", 0.8528, 0.597, 0.7535], ["O", 0.4113, 0.9541, 0.8534], ["O", 0.6359, 0.816, 0.9634], ["O", 0.4562, 0.3743, 0.7261], ["O", 0.5881, 0.8433, 0.8622], ["N", 0.5882, 0.2582, 0.8601], ["Zr", 0.4934, 0.3132, 0.652], ["N", 0.7223, 0.8222, 0.6276], ["O", 0.9808, 0.4627, 0.9624], ["N", 0.657, 0.5744, 0.7638], ["O", 0.5958, 0.976, 0.8121], ["N", 0.5743, 0.2279, 0.7971], ["Zr", 0.4972, 0.0243, 0.7782], ["N", 0.9514, 0.4343, 0.7097], ["Zr", 0.5161, 0.3291, 0.7649], ["O", 0.7265, 0.8976, 0.9128], ["N", 0.3971, 0.0972, 0.7498], ["O", 0.7246, 0.3791, 0.7459], ["O", 0.5985, 0.6173, 0.8942], ["Zr", 0.4315, 0.6589, 0.8873], ["O", 0.7513, 0.1647, 0.7264], ["Zr", 0.703, 0.7201, 0.9359], ["O", 0.3083, 0.4733, 0.9082], ["Zr", 0.2222, 0.7157, 0.6475], ["Sr", 0.0608, 0.3915, 0.8538], ["Zr", 0.1147, 0.2181, 0.7789], ["N", 0.8394, 0.6701, 0.7162], ["N", 0.3059, 0.8473, 0.7944], ["O", 0.1995, 0.3616, 0.9618], ["Zr", 0.3519, 0.0098, 0.7065], ["N", 0.9937, 0.7735, 0.7797], ["N", 0.8548, 0.7191, 0.9583], ["Zr", 0.537, 0.4072, 0.8792], ["Zr", 0.3939, 0.0881, 0.9303], ["O", 0.3178, 0.1642, 0.626], ["O", 0.4718, 0.6761, 0.7999], ["Zr", 0.539, 0.6796, 0.6448], ["N", 0.9828, 0.936, 0.6764], ["N", 0.5085, 0.4899, 0.6303], ["O", 0.4096, 0.382, 0.847], ["O", 0.8059, 0.3027, 0.6657], ["Zr", 0.3548, 0.3686, 0.9388], ["Zr", 0.6016, 0.0714, 0.8695], ["Sr", 0.1972, 0.5923, 0.9408], ["Zr", 0.6022, 0.5721, 0.7179], ["N", 0.0907, 0.0763, 0.7438], ["N", 0.3158, 0.6117, 0.8492], ["O", 0.5217, 0.5259, 0.9584], ["O", 0.1435, 0.8371, 0.6242], ["O", 0.8114, 0.1311, 0.6249], ["N", 0.1279, 0.0574, 0.8013], ["Zr", 0.954, 0.8715, 0.8156], ["Zr", 0.6497, 0.96, 0.7175], ["O", 0.7927, 0.7223, 0.8446], ["O", 0.0298, 0.2308, 0.6692], ["N", 0.0384, 0.5408, 0.6338], ["N", 0.9144, 0.1957, 0.7833], ["O", 0.0054, 0.5339, 0.7683], ["O", 0.1515, 0.8783, 0.7256], ["Zr", 0.1812, 0.9777, 0.7647], ["O", 0.2109, 0.9595, 0.9151], ["O", 0.3078, 0.1477, 0.68], ["O", 0.467, 0.9909, 0.9614], ["O", 0.5476, 0.1481, 0.6838], ["Sr", 0.7931, 0.3458, 0.9327], ["N", 0.7933, 0.1938, 0.8453], ["Zr", 0.0135, 0.4054, 0.6703], ["O", 0.1578, 0.792, 0.9625], ["Sr", 0.2089, 0.2656, 0.7083], ["O", 0.9515, 0.5058, 0.8272], ["O", 0.4823, 0.9688, 0.6263], ["O", 0.7067, 0.9965, 0.6747], ["Sr", 0.3394, 0.1193, 0.8344], ["O", 0.7677, 0.8755, 0.7303], ["Zr", 0.622, 0.7512, 0.7696], ["Zr", 0.9347, 0.338, 0.75], ["O", 0.2364, 0.8775, 0.6727], ["O", 0.88, 0.785, 0.9027], ["Zr", 0.3621, 0.4786, 0.8175], ["O", 0.128, 0.3643, 0.7462], ["N", 0.4378, 0.2798, 0.9109], ["O", 0.3305, 0.1827, 0.9612], ["O", 0.3609, 0.3466, 0.7853], ["Sr", 0.2552, 0.6464, 0.7289], ["Zr", 0.6416, 0.119, 0.6485], ["Zr", 0.6173, 0.9693, 0.9376], ["O", 0.6426, 0.4356, 0.6834], ["Sr", 0.8303, 0.6526, 0.6625], ["O", 0.3622, 0.6779, 0.6258], ["Zr", 0.4198, 0.8053, 0.8285], ["Zr", 0.8053, 0.0601, 0.8144], ["N", 0.7145, 0.3905, 0.8709], ["Zr", 0.0355, 0.7833, 0.9305], ["O", 0.1623, 0.3625, 0.8138], ["O", 0.4281, 0.7728, 0.9177], ["O", 0.6085, 0.6727, 0.6812], ["O", 0.4939, 0.6629, 0.7343]]}, "definitions": "The barrier for holes is the channel's valence edge less the insulator's, and that for electrons is the insulator's conduction edge less the channel's. By our own rule, the glass's valence edge passes over one filled level for every 20 anions, which in oxides usually puts it 0.2 to 0.7 eV under the highest, and with nitrogen can put it further. Its conduction edge passes over up to as many empty levels that are spread over fewer than ten atoms.", "run_times": ["r²SCAN and HSE06 on the channel's crystal (4 atoms): 11 s on 16 vCPUs (Intel Xeon).", "melt, quench and vibrations of the glass with PET-MAD, 6 runs (103 atoms): 881 to 2,133 s each on 4 vCPUs (AMD EPYC, Intel Xeon).", "r²SCAN relaxation of the glass in the DFT code, 6 runs (103 atoms): 178 to 1,825 s each on 16 vCPUs (AMD EPYC).", "levels of the glass in the DFT code, once with HSE06 and twice with dielectric-dependent PBE0, 6 runs (103 atoms): 225 to 472 s each on 16 vCPUs (AMD EPYC, Intel Xeon).", "melt and quench of the insulator on the channel with PET-MAD, 10 runs (284 atoms): 1,249 to 4,501 s each on 16 vCPUs (AMD EPYC).", "r²SCAN relaxation of the stack in the DFT code, 10 runs (374 atoms): 366 to 1,311 s each on 16 vCPUs (AMD EPYC, Intel Xeon)."]}